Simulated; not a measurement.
{"formula": "Y4Fe3Al16", "space_group": "P4/mmm", "property": "electric field gradients and quadrupole couplings", "method": {"name": "r²SCAN", "program": "dft", "known_error": "In our tests on 74 crystals, none a known magnet or with a U, 83 quadrupole couplings lay typically 10% from the measured ones, but small ones can be far off, and in four salts with nearly degenerate d orbitals Fe's Mössbauer splittings were mostly 1.6 to 3 times too large."}, "notes": ["The gradients are for atoms at rest. Vzz is the tensor's principal value of largest size. A coupling is the size of eQVzz/h, for the isotope's tabulated quadrupole moment Q (Stone, IAEA, INDC(NDS)-0833, 2021). A site's number counts its element's sites in the structure's order.", "The gradients are those of the magnetic state, whose order, uneven filling of the orbitals or slight distortion can give a site a gradient or an asymmetry that the structure's symmetry forbids. Where it makes a site's atoms differ, the largest is given. An NQR line leaves out the hyperfine field of that order, which would split it.", "The remaining notes are on the crystal's structure and ground state.", "r²SCAN puts the magnetic metals Cr, Fe and Co too low in energy beside many of their compounds, so one that has been made can seem unstable, most of all where that element is among its competing phases.", "r²SCAN can give a metal moments that are too large, or that the real one lacks, and can choose the wrong order."], "caution": "Some of these results are doubtful; see the notes after them.", "structure": {"cell": {"a": 6.045, "c": 11.198}, "sites": [["Y", "4i", 0, 0.5, 0.1902], ["Fe", "1a", 0, 0, 0], ["Fe", "2e", 0, 0.5, 0.5], ["Al", "2g", 0, 0, 0.2154], ["Al", "2h", 0.5, 0.5, 0.1943], ["Al", "4j", 0.2789, 0.2789, 0], ["Al", "8r", 0.2497, 0.2497, 0.384]], "relaxed_in": "r²SCAN", "starting_structure": "a calculated one from the Alexandria database"}, "values": {"sites": {"Y": {"Vzz_1e21_V_per_m2": 1.84, "asymmetry": 0.52}, "Fe1": {"Vzz_1e21_V_per_m2": -0.97, "asymmetry": 0.0}, "Fe2": {"Vzz_1e21_V_per_m2": -1.99, "asymmetry": 0.19}, "Al1": {"Vzz_1e21_V_per_m2": -0.81, "asymmetry": 0.0, "Vzz_axis": "along c (towards a neighbouring Fe)", "isotope": "27Al", "quadrupole_coupling_size_MHz": 2.89, "highest_NQR_line_MHz": 0.866}, "Al2": {"Vzz_1e21_V_per_m2": 1.93, "asymmetry": 0.02, "Vzz_axis": "along c", "isotope": "27Al", "quadrupole_coupling_size_MHz": 6.83, "highest_NQR_line_MHz": 2.05}, "Al3": {"Vzz_1e21_V_per_m2": 1.36, "asymmetry": 0.08, "Vzz_axis": "along c", "isotope": "27Al", "quadrupole_coupling_size_MHz": 4.81, "highest_NQR_line_MHz": 1.44}, "Al4": {"Vzz_1e21_V_per_m2": 3.96, "asymmetry": 0.29, "Vzz_axis": "at 88° to its shortest bond (to Fe)", "isotope": "27Al", "quadrupole_coupling_size_MHz": 14.0, "highest_NQR_line_MHz": 4.14}}}, "ground_state": {"method": "r²SCAN", "program": "dft", "energy_above_hull_meV_per_atom": 44, "magnetic_order": "antiferromagnetic"}, "notes_on_the_results": {"notes": ["By Löwdin's projections, Al2's p orbital along the axis of Vzz holds 0.65 electrons, and the two across it 0.77 each on average; Al3's p orbital along the axis of Vzz holds 0.71 electrons, and the two across it 0.75 each on average; Al4's p orbital along the axis of Vzz holds 0.58 electrons, and the two across it 0.80 each on average. These counts move charge from anions to cations, so they compare only between sites with like neighbours, and to about 0.03 electron. In our tests such counts followed large changes of a gradient, but not always those of about 10%.", "At Y, Fe1 and Fe2, a coarser mesh of k-points may change the gradient by up to a quarter, or by 0.04 × 10²¹ V/m² where it is small."]}, "run_times": {"this_property": ["r²SCAN single point with electric field gradients, 2 runs (46 atoms, spin-polarised): 70 s (64 k-points) and 1.9 min (144 k-points) on 16 vCPUs (AMD EPYC).", "r²SCAN single point (46 atoms, 128 k-points, spin-polarised): 79 s on 16 vCPUs (AMD EPYC).", "Together these used 70 vCPU-minutes."]}}